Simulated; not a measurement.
{"material": "Fm-3m Co₂MnSi(111) on P6₃/mmc V₂GaC(0001)", "family": "joints between two conductors", "design": {"substrate": "V2GaC", "film": "Co2MnSi", "fit": 1}, "method": "One abrupt interface between two stoichiometric slabs in vacuum, at 0 K, with the film strained to the substrate. Indices are on the axes of each space group's standard setting. Each crystal was relaxed beforehand in r²SCAN+rVV10 in VASP. The learned potential PET-MAD ranked its faces and endings, and with D3 chose the arrangement, and but for magnetic metals and some other magnets set the film's thinning and inner displacements and each slab's far face, which DFT holds as they are. r²SCAN+rVV10 in our DFT code (PAW, 480 eV, dipole correction) relaxed up to 6 Å on each side of the interface, and the same atoms of each slab alone, for up to three pairs of endings. The values are those of the pair with the highest work of separation less the cost of its two cuts, which is the potential's less what the bare slabs gain in DFT.", "check_against_measurements": {"summary": "The works were compared with published values for 30 pairs. The 6 pairs of solid elements, whose values rest on estimated surface energies, were 0.27 J/m² off (root mean square), but the 24 of a metal on a carbide, nitride or boride, mostly measured as liquid drops and then raised by 28% (the median by which the solid metals' calculated surface energies exceed their liquids' measured surface tensions), were 1.3 J/m² too high on average, and their differences hardly beat predicting none (1.15 against 1.26 J/m²). The work functions of 41 faces, nearly all of elements, were 0.31 eV off, and 0.11 eV too low on average. Works between other compounds, and the distance, are unchecked. About a fifth of the library was added after this comparison: most of its magnets, ordered alloys and semimetals, every crystal of over 24 atoms, and those with Pr, Nd or a noble gas.", "properties": {"work of separation": {"bar": "missed, with an error in a change of 1.18 J/m², against a bar of 0.45 and 1.44 for predicting no change", "least_change_taken_as_resolved": "1.45 J/m²"}, "contact potential": {"bar": "missed, with an error in a change of 0.41 eV, against a bar of 0.30 and 0.82 for predicting no change", "least_change_taken_as_resolved": "0.45 eV"}}}, "warnings": ["Nothing tests how far the two crystals would react in time, or whether this interface could be grown. Other faces, endings or oxygen contents can give very different values."], "substrate": {"formula": "V2GaC", "space_group": "P6_3/mmc", "lattice_lengths_A": [2.912, 2.912, 12.758], "face": "(0001)", "cells_in_the_ending": 1, "outer_planes_before_relaxing": "V, C at 1.1 Å, V at 2.2 Å", "on_the_relaxed_bare_face": "each element's outermost atom lies at a depth of 0.0 Å for V, 1.0 Å for C and 4.2 Å for Ga", "bare_work_function_eV": 4.87}, "film": {"formula": "Co2MnSi", "space_group": "Fm-3m", "lattice_lengths_A": [5.573, 5.573, 5.573], "face": "(111)", "cells_in_the_ending": 1, "outer_planes_before_relaxing": "Co, Mn at 0.8 Å, Co at 1.6 Å, Si at 2.4 Å", "on_the_relaxed_bare_face": "each element's outermost atom lies at a depth of 0.0 Å for Co, 0.8 Å for Mn and 2.4 Å for Si", "note": "The lattice lengths are the unstrained crystal's, and the bare levels the strained film's.", "bare_work_function_eV": 3.75}, "fit": "4 cells of Co₂MnSi(111) on 7 of V₂GaC(0001), with [1-10] along [5-4-10], in 51.4 Å² and 120 atoms; the film is strained by −2.2% and −2.2% in the plane and +2.5% along its normal", "values": {"work_of_separation_J_per_m2": 4.81, "shortest_distance_across_A": 2.07, "contact_potential_eV": -1.12}, "standard_errors": {}, "definitions": {"work_of_separation_J_per_m2": "The energy to part the interface into two relaxed slabs, with the film still strained.", "shortest_distance_across_A": "The shortest distance between an atom of the substrate and one of the film.", "contact_potential_eV": "The film's work function less the substrate's, on the bare faces that join."}, "search": ["the learned potential PET-MAD, with D3's dispersion, relaxed 96 placings of 6 pairs of endings, and has a work of separation of 5.42 J/m² for this one", "V₂GaC ends, before relaxing and in one cell of its face, in V, C at 1.1 Å, V at 2.2 Å", "Co₂MnSi ends, before relaxing and in one cell of its face, in Co, Mn at 0.8 Å, Co at 1.6 Å, Si at 2.4 Å", "the potential has no spin, and was given Ni in place of Co", "in the search, ferromagnetic Co₂MnSi kept its bulk's structure throughout"], "other_endings": ["in the same DFT with Co₂MnSi ending in Mn, Co at 0.8 Å, Si at 1.6 Å, Co at 2.4 Å, which ranks 1.03 J/m² behind: contact potential −0.87 eV and work of separation 3.62 J/m², with a bare work function of 4.00 eV for Co₂MnSi and Mn–V nearest across (its joined cell's furthest atom, of V, moved 0.24 Å)"], "bonding": "shortest distance across 2.07 Å (Co–V, the film's atom first); contacts within 1.17 times their covalent radii and 0.7 Å of both atoms' shortest: Co–V 13.6 per nm² at 2.07–2.36 Å, Mn–V 11.7 per nm² at 2.61–2.86 Å", "structure": {"cell_A": [[-1.456, 7.566, 0.0], [-5.824, -5.044, 0.0], [0.0, 0.0, 38.4]], "symbols": "Ga V C V Ga V C V Ga V C V Ga V C V Ga V C V Ga V C V Ga V C V Ga V C V Ga V C V Ga V C V Ga V C V Ga V C V Ga V C V Ga V C V Si Co Mn Co Si Co Mn Co Si Co Mn Co Si Co Mn Co Si Co Mn Co Si Co Mn Co Si Co Mn Co Si Co Mn Co Si Co Mn Co Si Co Mn Co Si Co Mn Co Si Co Mn Co Si Co Mn Co Si Co Mn Co Si Co Mn Co Si Co Mn Co", "substrate_atoms": 56, "positions_from_the_learned_potential_A": [[-4.37, -0.84, 6.81], [-2.91, -1.68, 8.89], [-4.37, -2.52, 10.0], [-4.37, -0.84, 11.1], [-2.89, -1.69, 13.2], [-4.32, -0.8, 15.27], [-4.33, -2.51, 16.33], [-2.96, -1.6, 17.54], [-5.82, 1.69, 6.81], [-4.37, 0.84, 8.89], [-5.83, 0.0, 10.0], [-5.83, 1.68, 11.1], [-4.38, 0.86, 13.19], [-5.83, 1.71, 15.32], [-5.86, 0.02, 16.34], [-4.48, 0.83, 17.56], [-2.91, 1.69, 6.81], [-1.46, 0.84, 8.89], [-2.91, 0.0, 10.0], [-2.91, 1.68, 11.1], [-1.47, 0.83, 13.2], [-2.93, 1.67, 15.32], [-2.9, 0.04, 16.43], [-1.37, 0.83, 17.55], [-4.37, 4.21, 6.81], [-2.91, 3.37, 8.89], [-4.37, 2.52, 10.0], [-4.37, 4.21, 11.1], [-2.92, 3.35, 13.19], [-4.34, 4.19, 15.32], [-4.37, 2.52, 16.46], [-2.85, 3.27, 17.57], [-5.82, -3.36, 6.81], [-5.82, 3.37, 8.89], [-0.0, 0.0, 10.0], [-5.83, -3.36, 11.1], [-5.81, 3.36, 13.19], [-5.81, -3.42, 15.27], [-7.25, 2.49, 16.44], [-5.77, 3.47, 17.55], [-1.46, 4.21, 6.81], [-5.82, -1.68, 8.89], [-1.46, 2.52, 10.0], [-1.46, 4.21, 11.1], [-5.83, -1.68, 13.2], [-1.52, 4.22, 15.28], [-1.47, 2.48, 16.34], [-5.82, -1.69, 17.22], [-1.46, -0.84, 6.81], [-1.46, 5.89, 8.89], [-2.91, 5.05, 10.0], [-1.46, -0.84, 11.1], [-1.46, 5.9, 13.2], [-1.45, -0.84, 15.34], [-2.95, 5.04, 16.45], [-1.5, 5.81, 17.57], [-5.83, -1.63, 31.59], [-1.46, 5.1, 30.77], [-2.19, 3.0, 29.94], [-5.83, -1.63, 29.12], [-1.46, 5.1, 28.29], [-2.19, 3.0, 27.47], [-5.83, -1.63, 26.64], [-1.46, 5.1, 25.82], [-2.19, 3.0, 25.0], [-5.83, -1.63, 24.17], [-1.46, 5.1, 23.35], [-2.19, 3.0, 22.52], [-5.83, -1.63, 21.7], [-1.46, 5.1, 20.87], [-2.19, 3.0, 20.05], [-5.83, -1.63, 19.23], [-6.56, 2.16, 31.59], [-0.73, 1.31, 30.77], [-1.46, -0.79, 29.94], [-6.56, 2.16, 29.12], [-0.73, 1.31, 28.29], [-1.46, -0.79, 27.47], [-6.56, 2.16, 26.64], [-0.73, 1.31, 25.82], [-1.46, -0.79, 25.0], [-6.56, 2.16, 24.17], [-0.73, 1.31, 23.35], [-1.46, -0.79, 22.52], [-6.56, 2.16, 21.7], [-0.73, 1.31, 20.87], [-1.46, -0.79, 20.05], [-6.56, 2.16, 19.23], [-2.92, 0.89, 31.59], [-4.37, 2.58, 30.77], [-5.1, 0.47, 29.94], [-2.92, 0.89, 29.12], [-4.37, 2.58, 28.29], [-5.1, 0.47, 27.47], [-2.92, 0.89, 26.64], [-4.37, 2.58, 25.82], [-5.1, 0.47, 25.0], [-2.92, 0.89, 24.17], [-4.37, 2.58, 23.35], [-5.1, 0.47, 22.52], [-2.92, 0.89, 21.7], [-4.37, 2.58, 20.87], [-5.1, 0.47, 20.05], [-2.92, 0.89, 19.23], [-3.64, 4.68, 31.59], [-3.64, -1.21, 30.77], [-4.37, -3.31, 29.94], [-3.64, 4.68, 29.12], [-3.64, -1.21, 28.29], [-4.37, -3.31, 27.47], [-3.64, 4.68, 26.64], [-3.64, -1.21, 25.82], [-4.37, -3.31, 25.0], [-3.64, 4.68, 24.17], [-3.64, -1.21, 23.35], [-4.37, -3.31, 22.52], [-3.64, 4.68, 21.7], [-3.64, -1.21, 20.87], [-4.37, -3.31, 20.05], [-3.64, 4.68, 19.23]], "relaxed_positions_A": [[-4.37, -0.84, 6.81], [-2.91, -1.68, 8.89], [-4.37, -2.52, 10.0], [-4.37, -0.84, 11.1], [-2.89, -1.68, 13.18], [-4.34, -0.82, 15.25], [-4.34, -2.51, 16.32], [-2.95, -1.64, 17.56], [-5.82, 1.69, 6.81], [-4.37, 0.84, 8.89], [-5.83, 0.0, 10.0], [-5.83, 1.68, 11.1], [-4.37, 0.85, 13.17], [-5.83, 1.7, 15.28], [-5.85, 0.02, 16.33], [-4.4, 0.84, 17.49], [-2.91, 1.69, 6.81], [-1.46, 0.84, 8.89], [-2.91, 0.0, 10.0], [-2.91, 1.68, 11.1], [-1.47, 0.83, 13.18], [-2.92, 1.67, 15.28], [-2.89, 0.02, 16.41], [-1.41, 0.86, 17.56], [-4.37, 4.21, 6.81], [-2.91, 3.37, 8.89], [-4.37, 2.52, 10.0], [-4.37, 4.21, 11.1], [-2.92, 3.36, 13.18], [-4.35, 4.21, 15.28], [-4.37, 2.52, 16.41], [-2.9, 3.34, 17.49], [-5.82, -3.36, 6.81], [-5.82, 3.37, 8.89], [-0.0, 0.0, 10.0], [-5.83, -3.36, 11.1], [-5.81, 3.37, 13.18], [-5.82, -3.39, 15.25], [-7.27, 2.5, 16.41], [-5.81, 3.4, 17.49], [-1.46, 4.21, 6.81], [-5.82, -1.68, 8.89], [-1.46, 2.52, 10.0], [-1.46, 4.21, 11.1], [-5.83, -1.68, 13.18], [-1.49, 4.22, 15.25], [-1.46, 2.5, 16.33], [-5.82, -1.68, 17.3], [-1.46, -0.84, 6.81], [-1.46, 5.89, 8.89], [-2.91, 5.05, 10.0], [-1.46, -0.84, 11.1], [-1.47, 5.9, 13.18], [-1.45, -0.84, 15.31], [-2.94, 5.06, 16.41], [-1.47, 5.84, 17.57], [-5.83, -1.62, 31.46], [-1.46, 5.11, 30.63], [-2.19, 3.0, 29.81], [-5.83, -1.62, 28.99], [-1.46, 5.11, 28.16], [-2.19, 3.0, 27.34], [-5.83, -1.62, 26.51], [-1.46, 5.11, 25.69], [-2.19, 3.0, 24.86], [-5.83, -1.62, 24.08], [-1.47, 5.11, 23.24], [-2.19, 3.0, 22.43], [-5.83, -1.62, 21.7], [-1.5, 5.09, 20.81], [-2.15, 2.95, 19.97], [-5.83, -1.59, 19.37], [-6.56, 2.16, 31.46], [-0.73, 1.32, 30.63], [-1.46, -0.78, 29.81], [-6.56, 2.16, 28.99], [-0.73, 1.32, 28.16], [-1.46, -0.78, 27.34], [-6.56, 2.16, 26.51], [-0.73, 1.32, 25.69], [-1.46, -0.78, 24.86], [-6.56, 2.16, 24.07], [-0.73, 1.32, 23.24], [-1.46, -0.78, 22.4], [-6.56, 2.15, 21.64], [-0.7, 1.3, 20.81], [-1.47, -0.79, 19.85], [-6.52, 2.22, 19.29], [-2.92, 0.9, 31.46], [-4.37, 2.58, 30.63], [-5.1, 0.48, 29.81], [-2.92, 0.9, 28.99], [-4.37, 2.58, 28.16], [-5.1, 0.48, 27.34], [-2.92, 0.9, 26.51], [-4.37, 2.58, 25.69], [-5.1, 0.48, 24.86], [-2.92, 0.9, 24.07], [-4.37, 2.59, 23.25], [-5.1, 0.49, 22.43], [-2.91, 0.91, 21.64], [-4.37, 2.59, 20.84], [-5.15, 0.5, 19.98], [-2.99, 0.91, 19.29], [-3.64, 4.69, 31.46], [-3.64, -1.2, 30.63], [-4.37, -3.3, 29.81], [-3.64, 4.69, 28.99], [-3.64, -1.2, 28.16], [-4.37, -3.3, 27.34], [-3.64, 4.69, 26.51], [-3.64, -1.2, 25.69], [-4.37, -3.3, 24.86], [-3.65, 4.69, 24.07], [-3.64, -1.2, 23.24], [-4.37, -3.3, 22.43], [-3.65, 4.69, 21.64], [-3.65, -1.16, 20.81], [-4.35, -3.25, 19.95], [-3.61, 4.6, 19.29]], "largest_force_eV_per_A": 0.062}, "run_times": ["structure search with the learned potential PET-MAD and D3 (120 atoms): 227 s on 16 vCPUs (AMD EPYC).", "r²SCAN+rVV10 relaxation of a slab in our DFT code, 7 runs (56 to 120 atoms): 62 to 4,393 s each on 16 vCPUs (AMD EPYC, Intel Xeon).", "r²SCAN+rVV10 single point of a slab in our DFT code, 2 runs (120 atoms): 665 to 1,516 s each on 60 vCPUs (Intel Xeon).", "r²SCAN+rVV10 single point of a slab in our DFT code, 3 runs (56 to 64 atoms): 111 to 578 s each on 16 vCPUs (AMD EPYC, Intel Xeon)."]}